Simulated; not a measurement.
{"fragment": "CHCHCHCHCCH2C", "formula": "C7H6", "face": "Ir(100)", "about": "Part of a network of reactions for the thermal atomic layer deposition of Ir on itself. The slab was cut from the crystal at rev-vdW-DF2's lattice (a = 3.859 Å), and is 7.7 Å thick, with its lowest 60% of atoms held. In rev-vdW-DF2 its surface energy is 22% above that of the lowest face that was tried, (111). In rev-vdW-DF2's tests of this slab with Cl, CO and an adatom, a finer k-mesh than the energies' moved an energy of adsorption by up to 0.009 eV (0.5%), a wider cell (where the site was the same) by 0.02 eV (0.9%), and more held layers by 0.06 eV (3.3%), where the percentages are of those energies' mean size. This face is as it was cut. A real clean Ir(100) takes on a denser, nearly hexagonal top layer, which many adsorbates undo, and which wasn't calculated.", "method": "Plane-wave PAW DFT. rev-vdW-DF2 made the structures and vibrations, from starts that learned potentials proposed, and r²SCAN+rVV10, optB88-vdW and RPBE are single points on those structures. optB88-vdW is close kin to rev-vdW-DF2, so their agreement shows little, and RPBE has no dispersion, so it binds large fragments too weakly. A star marks what is adsorbed. Each fragment is alone in its cell on a clean face, where a film that grows is crowded and rough. Energies are electronic, with no zero-point energy unless they say so. The slab is Ir80, with its lowest 48 atoms held, in a cell of 1.19 nm² by 25 Å, with a dipole correction. Its k-mesh is 2×2 shifted for structures and 3×3 shifted for energies, which are extrapolated from a Gaussian smearing of 0.2 eV. Each energy had a search for lower electronic states. rev-vdW-DF2's also tested for a magnet, and the other methods have spin only where it found one. Free molecules and solids were relaxed in rev-vdW-DF2 too, in cells and meshes of their own, and each method has one cutoff for them and the slab. Atoms count as bonded within 1.22 times the sum of their covalent radii plus 0.1 Å, and hollows of different stacking aren't told apart. Wavenumbers are with the slab held still, so by the reduced mass the stretch of a bond to one of its atoms is too low, by up to about half where that atom is much the lighter.", "search": "The learned potential PET-MAD relaxed 112 starts, which were made by docking it at random sites. It then tried 96 changes to the lowest. Another learned potential relaxed 144 more starts. DFT relaxed 5 of the proposed structures.", "known_errors": ["Against 9 binding energies of H, O and small molecules on Ru, Rh and Ir, derived from measurements, the mean absolute error was 0.33 eV (29% of the mean size) in rev-vdW-DF2, 0.49 (43%) in r²SCAN+rVV10, 0.33 (29%) in optB88-vdW and 0.29 (25%) in RPBE. In rev-vdW-DF2, all of them were too strong. RPBE's error is mostly that of NH₃ and two alkanes, which it binds too weakly or not at all. In rev-vdW-DF2, 7 differences between them of over 0.2 eV (0.61 on average) were 25% off, and 100% had the right sign. So rev-vdW-DF2 missed our pass mark (0.2 eV and 25%, with differences under 50% off and 85% right in sign). Trends between faces are barely tested. No measured case had a halogen, a precursor or a large ligand, or was on Mo or a compound.", "A random 75 early fragments were searched again, about three times as hard and from another seed. In rev-vdW-DF2 that found a state over 0.1 eV lower (3% of a mean formation energy) in 6 of them, by at most 0.8 eV. The larger ones among them had had about 50 to 65 starts on PET-MAD, where later ones have 112."], "first_starts_that_became_something_else_on_PET-MAD": {"CHCCHCHCCH2C* + H*": 8, "cyclo[C(CHCHCHCH)CCH2]*": 5, "cyclo[C(CH2C)CHCHCHCH]*": 3, "CHCHCHCCCH2C* + H*": 3, "others": 18}, "formation_energy_eV": {"reaction": "7 CH4(g) → CHCHCHCHCCH2C* + 11 H2(g)", "rev-vdW-DF2": 5.07, "r²SCAN+rVV10": 5.48, "optB88-vdW": 5.36, "RPBE": 7.82, "range": "2.75 eV, 46% of their mean size (0.41 eV without RPBE)", "signs": "agree"}, "in_rev-vdW-DF2": {"bonded": "C to 2 Ir (×4); C to 1 Ir (×2); H to 1 Ir", "bonds_to_the_slab_Å": {"C1–Ir(s)": [1.93, 1.93], "C5–Ir(s)": [2.05, 2.16], "C6–Ir(s)": [2.45], "C8–Ir(s)": [2.12, 2.21], "H9–Ir(s)": [1.75], "C10–Ir(s)": [2.38], "C12–Ir(s)": [2.08, 2.12]}, "own_bonds_Å": {"C1–C2": 1.5, "C2–C5": 1.53, "C5–C6": 1.44, "C6–C8": 1.47, "C8–H9": 1.26, "C8–C10": 1.45, "C10–C12": 1.46}, "bader_charge_e": -0.75, "bader_charges_e": {"C1": -0.3, "C2": 0.06, "C5": -0.23, "C6": -0.06, "C8": -0.22, "C10": -0.06, "C12": -0.25}, "work_function_eV": {"clean": 5.81, "with_it": 4.73}, "d_band_centre_of_the_bonded_atoms_when_clean_eV": -2.02, "largest_move_of_a_slab_atom_Å": 0.14, "wavenumbers_cm-1": "166 214 243 284 309 370 385 420 459 481 501 515 547 595 611 761 826 846 859 899 948 997 1068 1082 1102 1145 1149 1162 1169 1216 1319 1341 1399 1760 2901 2946 2999 3020 3028", "poses_and_their_eV_above_it_on_the_structures_mesh": [["C to 2 Ir (×4); C to 1 Ir (×2); H to 1 Ir", 0.0], ["C to 2 Ir (×3); C to 1 Ir (×3)", 0.03], ["C to 2 Ir (×4); C to 1 Ir (×2); H to 1 Ir", 0.12], ["C to 2 Ir (×3); C to 1 Ir (×3)", 0.17], ["C to 2 Ir (×3); C to 1 Ir (×3)", 0.47]], "structure_Å": "C1 0.00 0.00 1.39; C2 -0.01 1.05 2.46; H3 -0.90 0.97 3.11; H4 0.90 1.03 3.08; C5 -0.08 2.33 1.61; C6 0.59 3.54 2.00; H7 1.34 3.51 2.80; C8 0.04 4.85 1.63; H9 -1.21 4.87 1.77; C10 0.64 6.13 1.99; H11 1.41 6.13 2.77; C12 0.03 7.40 1.62; H13 0.08 8.19 2.39; Ir(s) -1.38 -0.47 0.12; Ir(s) 1.38 -0.47 0.12; Ir(s) -1.42 2.27 0.05; Ir(s) 1.43 2.27 0.07; Ir(s) -1.50 4.96 0.05; Ir(s) 1.47 4.99 0.06; Ir(s) -1.35 7.67 0.09; Ir(s) 1.41 7.73 0.05"}, "run_times": ["a search for a fragment's poses with the learned potential PET-MAD (93 atoms): 726 s on 16 vCPUs (Intel Xeon).", "relaxations with a learned potential, and not DFT (93 atoms): 12 s on one shared H100.", "rev-vdW-DF2 relaxation of a slab, 6 runs (80 to 93 atoms): 58 to 329 s each on 16 vCPUs (AMD EPYC, Intel Xeon).", "rev-vdW-DF2 single point on a slab, with a search for lower electronic states, 4 runs (80 to 93 atoms): 29 to 641 s each on 16 vCPUs (AMD EPYC).", "r²SCAN+rVV10 single point on a slab, with a search for lower electronic states, 2 runs (80 to 93 atoms): 193 to 224 s each on 16 vCPUs (AMD EPYC).", "optB88-vdW single point on a slab, with a search for lower electronic states, 2 runs (80 to 93 atoms): 49 to 167 s each on 16 vCPUs (AMD EPYC, Intel Xeon).", "RPBE single point on a slab, with a search for lower electronic states, 2 runs (80 to 93 atoms): 51 to 56 s each on 16 vCPUs (AMD EPYC).", "rev-vdW-DF2 force constants of an adsorbate by finite differences in the DFT code, 3 runs (93 atoms): 457 to 912 s each on 16 vCPUs (AMD EPYC, Intel Xeon)."]}